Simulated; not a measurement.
{"formula": "Ag3TeS3", "space_group": "P2_1/m", "property": "orbital make-up of the electronic states", "method": {"name": "r²SCAN, with Löwdin's projections of the states", "program": "our DFT code", "known_error": "In our tests on 61 crystals, our DFT code and VASP agreed within 0.05 eV on a centre and 1 point on a share nine times in ten, but another choice of orbitals often changes a share by 10 to 60% of itself, and typically moves a centre by 0.1 eV, or by 0.3 for an early metal's d and 0.7 for a metal's p."}, "notes": ["Our DFT code projects the states on free atoms' orbitals, made orthogonal by Löwdin's method, and our own script averages over energy, so counts and shares are approximate.", "A shell's centre is the mean energy of the middle 80% of its filled states, over all its element's atoms, and its marks are the means around their 10% and 90% points. Its count includes its share of the bonds, so a formally empty shell has one too.", "Energies are from the Fermi level, and states are counted down to −12 eV, or −17 for Te 5s, Te 5p and S 3p. A shell may have gaps between its marks, so its centre is a mean and needn't be a level. Weight in a distant band can pull a mark far out, and the centre too.", "Densities of states are of both spins, and are converged to about 5%, except beside narrow peaks and in dips. Those at the Fermi level are averaged over about 0.1 eV, so beside a steep edge they take in its tail.", "The rest of the states lies in shells that aren't named, such as most elements' outer s, or in no orbital, as between the atoms. Most metals' empty p shells aren't projected on, so their neighbours' counts and shares take in part of that weight.", "These states are calculated without spin–orbit coupling, which would split Te 5p."], "structure": {"cell": {"a": 8.118, "b": 4.85, "c": 8.375, "beta": 97.95}, "sites": [["Ag", "2e", 0.0534, 0.25, 0.1748], ["Ag", "2e", 0.1488, 0.25, 0.6069], ["Ag", "2e", 0.6688, 0.25, 0.1023], ["Te", "2e", 0.6152, 0.25, 0.6361], ["S", "2e", 0.3988, 0.25, 0.8183], ["S", "2e", 0.8446, 0.25, 0.8654], ["S", "2e", 0.8841, 0.25, 0.4142]], "relaxed_in": "r²SCAN", "starting_structure": "a calculated one from the Alexandria database"}, "values": {"filled_shells": {"Ag 4d": {"electrons_per_atom": 9.8, "centre_eV": -4.02, "lower_mark_eV": -5.5, "upper_mark_eV": -2.4}, "Te 5s": {"electrons_per_atom": 1.9, "centre_eV": -11.45, "lower_mark_eV": -14.7, "upper_mark_eV": -6.3}, "Te 5p": {"electrons_per_atom": 3.7, "centre_eV": -3.48, "lower_mark_eV": null, "upper_mark_eV": -0.7}, "S 3p": {"electrons_per_atom": 4.7, "centre_eV": -3.67, "lower_mark_eV": -6.1, "upper_mark_eV": -1.0}}, "states_at_the_fermi_level_per_eV_per_atom": 0.27, "mean_states_per_eV_per_atom_in_ranges_from_the_fermi_level": {"−1.5 to 0 eV": 0.46, "−0.3 to 0 eV": 0.24, "0 to 0.3 eV": 0.2, "0 to 1.5 eV": 0.2}, "shares_at_the_fermi_level_percent": {"S 3p": 46, "Te 5p": 34, "Ag 4d": 14, "the rest": 5}, "states_at_the_fermi_level_per_eV_per_atom_of_its_element": {"Ag 4d": 0.089, "Te 5s": 0.009, "Te 5p": 0.65, "S 3p": 0.29}}, "ground_state": {"method": "r²SCAN", "program": "our DFT code", "energy_above_hull_meV_per_atom": 87, "magnetic_order": "none"}, "notes_on_the_results": {"notes": ["Part of Te 5p lies far down, among the s bands, which pull its lower mark down to −8.2 eV, so that isn't given as a value.", "Within 1.5 eV of the Fermi level the density of states, per eV and atom and averaged over about 0.1 eV, is highest (0.78) at −0.95 eV. Within 1.5 eV of the Fermi level it is lowest (0.10) at +0.85 eV."]}, "run_times": {"this_property": ["Our DFT code, r²SCAN single point with density of states (14 atoms, 200 k-points, 896-point k-mesh for the density of states): 48 s on 16 vCPUs (AMD EPYC)."]}}